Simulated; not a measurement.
{"what": "the Cl 2p, Si 2p and O 1s XPS lines at a defect", "defect": "a dangling bond on Si, backed by three Si (a model of the Pb1 centre)", "passivant": "Cl", "place": "0.7 Å into the Si from interface 2, Si(001) under SiO₂", "stack": "SiO₂ on Si(001)", "series": ["XPS lines: one dangling bond's passivants (at H136, a dangling bond on Si, backed by three Si (a model of the Pb1 centre)) in a stack of SiO₂ on Si(001), by the passivant", "XPS lines: Cl on the dangling bonds in a stack of SiO₂ on Si(001)"], "model": "The clean cell has 258 atoms and is 12.2 × 12.2 Å in the plane. It repeats 18 Å of Si and 12 Å of amorphous SiO₂, with no vacuum. In the plane the Si has r²SCAN's lattice constant (a = 5.444 Å). The film is one small, fully bonded network of about 2.3 g/cm³, which stands in for the glass. The channel's atoms with one, two and three bonds to O number 2, 6 and 2 at interface 1, and 4, 5 and 2 at interface 2. The cell is one of 48 networks that were annealed by switching bonds under a model of springs, with six H atoms on chosen sorts of site. The learned potential PET-MAD relaxed the lowest, and r²SCAN chose among eight for a low energy, a clean gap, a small field in the channel and a usual density. The cell was aged until 47 anneals and pushes with PET-MAD proposed nothing that r²SCAN put 0.01 eV lower. r²SCAN then relaxed its atoms and its period. A real interface has many local structures, and this is only one.", "method": "XPS binding energies by ΔSCF in VASP 6.6.1, with plane waves to 420 eV and PAW potentials, in the screened hybrid HSE06, the meta-GGA r²SCAN and the GGA PBEsol, each self-consistent. A binding energy is the total energy with one core electron taken from one atom, less the ground state's, with the atoms held. The valence electrons relax about the hole. The hole is spherical and has no spin, and the other core electrons are frozen, so there are no multiplets, spin–orbit splittings, satellites or widths. The structures were relaxed beforehand in our DFT code's HSE06. The runs have the one k-point (¼, ¼, ¼). The electron leaves the cell, and the hole's periodic images are removed by this study's own solution of Komsa and Pasquarello's model, with the layers' calculated optical permittivities. That leaves a lone hole at its nearest interface, with the thick layer on each side going on for ever, and with any layer of under 8.5 Å between them as it is. No layer has free carriers. The defect has the lowest form that a search found near its site, from starts that were built by rule or proposed by learned potentials. It's named as it was built, and its bonds show what it became. Only a few of the added and near atoms have a hole. Most near ones were picked for a bond to an added atom or for the largest change of their potential in our DFT code, so they aren't typical. Each charge has the spin that a search for lower electronic states found in our DFT code, and keeps it with the hole. Of the charges that stayed at the defect, those given are up to three that HSE06 has lowest as the Fermi level crosses the gap of Si, with the one at its top, and the neutral one of a bare O vacancy. None under −4 was tried, and those over +4 only for some impurities and added protons. The defect's own images are removed by that model too, with static permittivities, and its cell is lined up with the clean stack at the far atoms. The PAW files are Cl_GW, H, O and Si_GW. VASP's warning from BRMIX comes once, as a charged cell's run starts from neutral atoms' densities, and is harmless there. Where mixing didn't settle, a run went on by direct minimisation, and any error from FEXCP is that first try's.", "known_errors": "Against measurements, this study's HSE06 values (r²SCAN's at metals) were off on average by 0.32 eV (28.4%) in 55 shifts of atoms at interfaces or defects (with the right sign in 50 of the 51 of 0.3 eV or more), 0.33 eV (12.1%) in 16 shifts between layers (with the right sign in 16 of the 16 of 0.3 eV or more) and 0.42 eV (42% of a typical shift of 1 eV) in 38 lines counted from another element's or from a metal's Fermi level. Our marks are 25% with nine right signs in ten for each of the first two groups, and 0.5 eV for the third. By those, the first misses. Without GeO₂'s values, whose miss led us to change Ge's PAW file, the first group was 0.29 eV (26.6%) off, and the first misses. 49 more measured values have no calculated one. A measured peak's assignment to a bonding is itself often inferred, and some were measured on another shell, as Ga's and Ge's 3d. Of the shifts in the first two groups, Si's 36 were 0.20 eV (10.8%) off; O's 12 were 0.50 eV (32.1%) off. As a test of the frozen core, HSE06's shifts between gas molecules were set against all-electron ΔSCF in PySCF: Cl 2p was, on average over 2 shifts, 0.04 eV (4%) too large; Si 2p was, on average over 5 shifts, 0.26 eV (12%) too large; O 1s was, on average over 15 shifts, 0.02 eV (1%) off. In r²SCAN, a cell of twice the area moved six shifts in three clean stacks by up to 0.04 eV (4% of a shift of 1 eV), and a 4 × 4 mesh of k-points by up to 0.01. A shift between two layers includes this model's interface dipole. Its error can only be judged from the band offsets, which have the functional's own error too. In our DFT code's HSE06 its barrier for holes from Si into amorphous SiO₂, as a mean over its interfaces, is 0.74 eV (17%) under the median of 4 laboratories' measurements. Over this study's defects the size checks average 0.02, 0.03 and 0.07 eV at charges 0, ±1 and ±2 (about 9, 3 and 6% of the initial-state changes), though far-reaching forms have none. At ±3 and ±4, where few have one, the correction for the defect's images averages 0.4 eV (25%). No higher charge has one, so those are the least sure. ", "conventions": "A shift is positive where the binding energy is higher, and counts from a layer's mean line in the clean stack: Si 2p from that of the Si and O 1s from that of the amorphous SiO₂. A mean line is that of the layer's regular inner atoms, with their mean initial state and the mean screening of up to three of them. A shift's initial-state part is that of the core's Kohn–Sham level in the ground state, and its final-state part is the rest, which comes from how the hole is screened. Each binding energy is calculated as a difference from the same line in a gas, and put on an absolute scale by the measured Cl 2p₃/₂ at 207.22 eV in HCl (as given in Jolly, Lawrence Berkeley Laboratory report LBL-2565, 1974, on an old scale that is probably about 0.2 eV low), Si 2p at 107.3 eV in SiH₄ (as given in Ozaki, arXiv:1607.05544, 2016) and O 1s at 539.9 eV in H₂O (as given in Huang, J. Chem. Theory Comput., 20, 7990, 2024). A shift uses no measured value. The valence edge of Si is its bulk's, at the layer's middle in the clean stack, in each functional's own bands, and a crystal's includes spin–orbit coupling. Its distance from this cell's last filled level is our DFT code's, with r²SCAN's for PBEsol. A measurement from the Fermi level is higher by that level's height over the edge. An IAO charge is an atom's charge in our DFT code's intrinsic atomic orbitals, in HSE06, without the hole. Atoms keep their numbers in the clean stack. A depth counts from the plane that divides two layers, which an interface's own atoms can lie on either side of. Both interfaces are Si(001) under SiO₂. Added atoms follow the last. A change is an atom's binding energy with the defect, less its own in the clean stack. Places in Å count from the defect's centre, with z across the layers.", "mean_lines_of_the_clean_stack": [{"line": "Si 2p", "layer": "Si", "inner_atoms": 90, "of_which_a_hole_counts_in_the_mean": 1, "shift_eV": "the zero", "Si 2p binding energy from the valence edge of Si, eV": {"HSE06": 99.15, "r²SCAN": 99.29, "PBEsol": 99.62}, "standard_deviation_of_their_initial_state_shifts_in_PBEsol_eV": 0.07, "slope_of_the_layer's_initial_state_shifts_along_z_in_PBEsol_eV_per_nm": 0.03, "part of the line that is screening by the other layers, in the continuum model, eV": 0.02}, {"line": "Si 2p", "layer": "amorphous SiO₂", "inner_atoms": 23, "of_which_a_hole_counts_in_the_mean": 3, "shift_eV": {"HSE06": 4.09, "r²SCAN": 4.21, "PBEsol": 3.82}, "Si 2p binding energy from the valence edge of Si, eV": {"HSE06": 103.24, "r²SCAN": 103.5, "PBEsol": 103.43}, "standard_deviation_of_their_initial_state_shifts_in_PBEsol_eV": 0.13, "slope_of_the_layer's_initial_state_shifts_along_z_in_PBEsol_eV_per_nm": 0.11, "part of the line that is screening by the other layers, in the continuum model, eV": -0.22}, {"line": "O 1s", "layer": "amorphous SiO₂", "inner_atoms": 42, "of_which_a_hole_counts_in_the_mean": 3, "shift_eV": "the zero", "O 1s binding energy from the valence edge of Si, eV": {"HSE06": 532.3, "r²SCAN": 532.63, "PBEsol": 532.79}, "standard_deviation_of_their_initial_state_shifts_in_PBEsol_eV": 0.1, "slope_of_the_layer's_initial_state_shifts_along_z_in_PBEsol_eV_per_nm": 0.11, "part of the line that is screening by the other layers, in the continuum model, eV": -0.22}], "the_same_atoms_in_the_clean_stack": [{"atom": "Si7", "place": "0.7 Å into the Si from interface 2", "bonds_angstrom": {"H136": 1.486, "Si17": 2.349, "Si16": 2.367, "Si8": 2.403}, "iao_charge": -0.01, "Si 2p shift, eV": {"HSE06": 0.21, "r²SCAN": 0.23, "PBEsol": 0.16}, "parts_of_PBEsol's_shift_eV": {"initial_state": -0.18, "final_state": 0.34}}, {"atom": "O215", "place": "2.9 Å into the amorphous SiO₂ from interface 2", "bonds_angstrom": {"Si143": 1.62, "Si163": 1.622}, "bond_angles_degrees": [131], "iao_charge": -0.93, "O 1s shift, eV": {"HSE06": -0.19, "r²SCAN": -0.21, "PBEsol": -0.2}, "parts_of_PBEsol's_shift_eV": {"initial_state": 0.0, "final_state": -0.2}}], "with_the_defect": [{"charge": "0", "net_spin_moment_mu_B": 0, "Fermi levels at which our DFT code's HSE06 has it lowest of the charges that stayed at the defect, in eV over the valence edge of Si where that layer comes nearest, in a gap of 1.13 eV": [0.0, 1.13], "place": "at interface 2", "new_bonds_angstrom": {"Si7–Cl259": 2.06}, "atoms_with_a_hole": [{"atom": "Cl259", "which": "added", "place": "0.8 Å into the amorphous SiO₂ from interface 2", "bonds_angstrom": {"Si7": 2.06}, "iao_charge": -0.27, "Cl 2p₃/₂ binding energy from the valence edge of Si, eV": {"HSE06": 198.4, "r²SCAN": 198.69, "PBEsol": 198.82}}, {"atom": "Si7", "which": "bonded to the added Cl", "place": "0.8 Å into the Si from interface 2", "bonds_angstrom": {"Cl259": 2.06, "Si17": 2.323, "Si16": 2.357, "Si8": 2.407}, "iao_charge": 0.21, "Si 2p shift, eV": {"HSE06": 0.92, "r²SCAN": 0.91, "PBEsol": 0.8}, "parts_of_PBEsol's_shift_eV": {"initial_state": 0.49, "final_state": 0.31}, "change_eV": {"HSE06": 0.7, "r²SCAN": 0.68, "PBEsol": 0.64}, "parts_of_PBEsol's_change_eV": {"initial_state": 0.67, "final_state": -0.03}}, {"atom": "O215", "which": "3.8 Å from the defect's centre", "place": "3.0 Å into the amorphous SiO₂ from interface 2", "bonds_angstrom": {"Si163": 1.617, "Si143": 1.618}, "bond_angles_degrees": [132], "iao_charge": -0.93, "O 1s shift, eV": {"HSE06": -0.34, "r²SCAN": -0.35, "PBEsol": -0.34}, "parts_of_PBEsol's_shift_eV": {"initial_state": -0.1, "final_state": -0.24}, "change_eV": {"HSE06": -0.15, "r²SCAN": -0.14, "PBEsol": -0.14}, "parts_of_PBEsol's_change_eV": {"initial_state": -0.1, "final_state": -0.04}}], "near_atoms_angstrom": {"Si7": [0.65, 0.01, 0.8], "Cl259": [-0.65, -0.01, -0.8], "Si17": [-0.36, 1.68, 2.05], "Si16": [0.7, -2.04, 1.96], "Si8": [2.88, 0.65, 0.14], "O191": [1.29, 0.01, -3.1], "O205": [1.12, 2.48, -2.12], "O209": [1.96, -2.25, -1.81], "O235": [3.09, 0.94, -1.44], "Si160": [2.1, 1.34, -2.66], "O204": [-3.3, -1.46, -1.06], "O215": [-1.45, -1.87, -3.01], "O257": [-2.66, 2.91, 0.25], "O135": [3.94, -0.5, 0.51], "O134": [3.38, 1.9, 1.0], "Si143": [-2.93, -1.33, -2.63], "O240": [-2.9, 0.2, -3.13], "Si28": [1.35, 2.28, 3.5], "Si27": [2.54, -1.52, 3.35]}, "PBEsol's initial-state changes of the near atoms' lines, with no hole, eV": {"Si7 2p": 0.67, "Si17 2p": -0.1, "Si16 2p": 0.01, "Si8 2p": 0.03, "O191 1s": -0.08, "O205 1s": -0.05, "O209 1s": -0.01, "O235 1s": 0.05, "Si160 2p": -0.02, "O204 1s": -0.09, "O215 1s": -0.1, "O257 1s": -0.01, "O135 1s": 0.03, "O134 1s": 0.05, "Si143 2p": -0.05, "O240 1s": -0.03, "Si28 2p": -0.04, "Si27 2p": 0.03}}], "agreement_of_the_functionals_on_the_changes": {"margin": 0.1, "all methods": {"on_each_atom's_sign": {"agree": 2, "disagree": 0}, "on_each_pair's_order": {"agree": 1, "disagree": 0}}, "r²SCAN against HSE06": {"on_each_atom's_sign": {"agree": 2, "disagree": 0}, "on_each_pair's_order": {"agree": 1, "disagree": 0}, "mean_difference": -0.005, "mean_absolute_difference_as_percent_of_the_mean_size": 3.5, "mean_absolute_difference_in_changes_between_atoms_as_percent_of_their_mean_size": 3.5}, "PBEsol against HSE06": {"on_each_atom's_sign": {"agree": 2, "disagree": 0}, "on_each_pair's_order": {"agree": 1, "disagree": 0}, "mean_difference": -0.025, "mean_absolute_difference_as_percent_of_the_mean_size": 8.2, "mean_absolute_difference_in_changes_between_atoms_as_percent_of_their_mean_size": 8.2}}, "median minutes for one hole on 32 CPUs, with each functional starting from the last one's orbitals": {"PBEsol": 4.5, "r²SCAN": 5.2, "HSE06": 20.6}, "run_times": ["single points of the ground state in VASP, in PBEsol, then r²SCAN, then HSE06, 2 runs (258 atoms): 1,772 to 2,171 s each on 32 vCPUs (AMD EPYC, Intel Xeon).", "single points with a core hole in VASP, in PBEsol, then r²SCAN, then HSE06, 12 runs (258 atoms): 1,061 to 2,900 s each on 32 vCPUs (AMD EPYC, Intel Xeon)."]}